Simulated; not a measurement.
{"formula": "Zr4Co2Zn5", "space_group": "P2/m", "property": "altermagnetism and spin splitting", "method": {"name": "r²SCAN", "program": "dft", "known_error": "Its classing of a given order agreed with a second analysis for all 137 antiferromagnets in our tests, so it is as sure as the calculated order and structure."}, "notes": ["In the calculated order, spins are opposed in all of the Co–Co pairs at 2.57 Å and in none at 3.16 Å. The real crystal's pattern can be another.", "The remaining notes are on the crystal's structure and ground state.", "r²SCAN puts the magnetic metals Cr, Fe and Co too low in energy beside many of their compounds, so one that has been made can seem unstable, most of all where that element is among its competing phases.", "r²SCAN can give a metal moments that are too large, or that the real one lacks, and can choose the wrong order."], "values": {"is_altermagnet": false, "largest_spin_moment_within_a_sphere_μB": 0.81}, "structure": {"cell": {"a": 6.785, "b": 3.163, "c": 8.755, "beta": 93.14}, "sites": [["Zr", "2m", 0.2606, 0, 0.5498], ["Zr", "2m", 0.3451, 0, 0.1381], ["Co", "2n", 0.4364, 0.5, 0.3588], ["Zn", "1b", 0, 0.5, 0], ["Zn", "2n", 0.058, 0.5, 0.3016], ["Zn", "2n", 0.2963, 0.5, 0.8408]], "relaxed_in": "r²SCAN", "starting_structure": "a guess, made by putting other elements into a structure that a learned potential had relaxed, and scaling its cell"}, "ground_state": {"method": "r²SCAN", "program": "dft", "energy_above_hull_meV_per_atom": 100, "magnetic_order": "antiferromagnetic"}, "notes_on_the_results": {"notes": ["It isn't an altermagnet, since a translation takes one spin's atoms to the other's, which makes the two spins' bands the same at every k-point. None of the orders that were searched is one."]}}